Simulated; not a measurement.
{"material": "amorphous SiO₂/largely crystalline HfO₂ with an oxide layer of 75% Tl and 25% Sc", "family": "dipole layers between amorphous silica and largely crystalline hafnia", "design": {"dopant": "Sc", "codopant": "Tl", "share": 75}, "added_cations_1e14_per_cm2": {"Sc": 1.81, "Tl": 5.44}, "method": "Learned potentials made this structure. NEP89 quenched the two films, and PET-MAD relaxed them, and then, with every mass set to 25 u, melted the middle of the stack at 5000 K, held it at 3200 K for 4.5 ps, cooled it to 1400 K in 9 ps and then to 100 K, and relaxed it. r²SCAN at 500 eV (PAW, Γ point, dipole correction) then relaxed it for up to 12 steps, towards 0.12 eV/Å. Atoms tagged 0 stayed where the potentials put them, and those tagged 2 moved as one body. The undoped stacks' and crystalline oxides' values were calculated beforehand in the DFT code, with the same PAW files. A threshold shift is the vacuum step of a blank, which is the same stack with a layer of HfO₂, less this stack's.", "check_against_measurements": "This method missed its check: for six elements, differences between mean shifts were 0.32 V off, where 0.25 was allowed and predicting no change gives 0.44. That supports a large change's direction, and not its size. The other quantities are unchecked. Measured with Sc alone, in other stacks: −0.05 V for a whole film of its oxide, with fixed charge taken out (Adachi et al., ECS Transactions 11(4), 157, 2007). No measured shift was compared for Tl.", "limits": "There is no silicon channel, gate metal or fixed charge, and the layer was put at the interface by hand. The potentials have no explicit long-range electrostatics. PET-MAD's energies favour large dipoles more than r²SCAN's do, so it probably exaggerates differences between layers. The slab's free faces can set its gap. The melt's height is fixed by an assumed volume for each oxide, which the added thickness mostly repeats.", "note": "This is one small glass. Its step scatters from glass to glass by 0.6 to 1.2 V, depending on the layer, so only the mean of many is a prediction. A state's shares are as the DFT code divides it among the atoms, and another division would give other shares.", "zero_of_the_shifts": "The blank only adds HfO₂ to HfO₂, which should shift nothing, yet its vacuum step lies 0.26 ± 0.05 V from that of the stack with no layer, for an unknown cause. So the zero of these shifts is unsure by about that much, and those from the blank were mostly more negative than the measured ones.", "threshold_shift_of_all_cells_V": {"mean": -1.043, "standard_error": 0.072, "cells": 125, "mean_from_the_stack_with_no_layer": -0.776}, "r2SCAN": {"vacuum_step_hafnia_less_silica_eV": 0.37, "slab_gap_eV": 2.999, "highest_filled_state_shares": {"O": 0.94, "Si": 0.0, "Hf": 0.05, "Tl": 0.0, "Sc": 0.0}, "lowest_empty_state_shares": {"O": 0.33, "Si": 0.03, "Hf": 0.01, "Tl": 0.59, "Sc": 0.03}, "threshold_shift_V": -2.045, "largest_force_left_eV_per_angstrom": 0.152, "dopants": {"Sc": {"effective_coordination_number": 3.98, "oxygen_bond_angstrom": 1.989, "share_of_its_oxygens_on_Si": 0.14, "share_of_its_oxygens_on_Hf": 0.71}, "Tl": {"effective_coordination_number": 3.17, "oxygen_bond_angstrom": 2.656, "share_of_its_oxygens_on_Si": 0.5, "share_of_its_oxygens_on_Hf": 0.5}}, "Si_O_Si_bridges": 44, "oxygens_on_one_Si": 8, "O_O_bonds": 0}, "structure_from_the_learned_potentials": {"cell_angstrom": [10.5, 10.5, 29.0], "elements": "O O O Si O O O Si Si Si O O O O Si O O O O O O O O O O Si Si O O O Si Si O Si O O Si O O O Si Si Si O Si O O Si O O O O O O O O Si O Si O O Si Si O Si O Si Si O Si O O O Hf O O Hf O O Hf O O O Hf O O Hf Hf Hf O O Hf Hf O O O Hf Hf O O O O O O O Hf O Hf Hf Hf O O O O O O O Hf O O Hf O O Hf O Hf O O O Hf Hf O Hf O O O O O O O O Hf Hf O O Tl Tl O O O Sc O Tl Tl Tl O Sc Tl", "tags": "10011101101011011000001010011010111000100000101001110010001011000011011122122111111212222111221121222212211112121222111122112111111121211222212111111111111111", "positions_angstrom": [[8.153, 1.981, 9.884], [8.244, 7.063, 5.136], [1.873, 1.411, 6.955], [10.319, 3.237, 12.154], [1.433, 3.416, 12.541], [5.419, 3.515, 10.105], [1.326, 9.439, 7.224], [7.879, 5.154, 11.466], [9.588, 2.63, 9.482], [7.905, 9.722, 8.431], [8.515, 0.266, 11.926], [9.821, 8.393, 6.414], [9.424, 4.594, 11.852], [8.197, 0.282, 14.51], [4.308, 3.884, 6.344], [2.591, 1.209, 11.39], [6.222, 1.458, 11.567], [9.495, 9.501, 8.761], [7.973, 9.884, 5.22], [5.726, 4.216, 5.621], [7.394, 2.097, 5.488], [3.8, 10.243, 7.449], [0.166, 0.185, 13.395], [7.485, 3.846, 7.537], [7.625, 5.502, 9.817], [7.238, 3.66, 5.924], [0.405, 1.994, 6.704], [0.004, 2.377, 10.78], [2.816, 3.664, 10.299], [1.698, 5.361, 7.691], [2.877, 10.121, 11.091], [2.68, 9.256, 8.072], [2.394, 6.434, 10.146], [1.583, 10.029, 13.806], [9.443, 2.399, 13.243], [7.784, 0.582, 7.55], [1.443, 4.853, 6.16], [3.001, 4.612, 5.65], [7.524, 6.44, 12.338], [8.394, 4.509, 5.146], [8.338, 4.94, 8.395], [3.43, 1.327, 7.344], [1.965, 6.646, 8.63], [0.536, 7.417, 8.687], [7.508, 0.811, 10.794], [4.382, 4.26, 7.948], [9.533, 4.198, 9.2], [0.031, 8.687, 7.816], [7.431, 8.528, 7.392], [2.261, 9.687, 9.617], [7.402, 10.425, 17.659], [2.682, 0.505, 14.42], [0.649, 3.451, 6.067], [0.347, 5.81, 5.357], [7.147, 10.019, 9.832], [4.195, 2.248, 6.257], [9.213, 5.822, 5.672], [9.158, 5.789, 7.299], [5.664, 3.0, 11.612], [9.852, 1.128, 5.824], [2.084, 9.358, 12.355], [0.9, 9.167, 16.532], [8.248, 0.815, 5.996], [3.086, 7.684, 8.011], [8.273, 8.459, 5.977], [10.147, 2.132, 8.1], [2.72, 2.79, 11.686], [4.053, 3.407, 9.275], [3.798, 1.894, 8.816], [9.184, 0.767, 13.347], [1.204, 8.883, 14.901], [4.379, 9.619, 11.079], [9.459, 1.077, 21.589], [5.535, 9.913, 22.289], [10.014, 10.013, 16.751], [4.261, 2.771, 23.487], [5.734, 6.234, 21.977], [10.496, 4.909, 18.667], [9.768, 7.919, 21.141], [4.745, 4.453, 19.332], [0.684, 7.677, 17.106], [1.685, 6.821, 20.102], [8.477, 7.131, 17.93], [3.154, 7.796, 23.233], [7.298, 4.728, 18.52], [1.367, 4.447, 21.794], [5.628, 2.701, 21.947], [8.088, 1.034, 23.125], [0.697, 6.443, 21.777], [7.316, 5.187, 15.503], [4.564, 5.754, 14.352], [6.232, 0.787, 19.279], [2.914, 4.45, 23.096], [3.715, 9.751, 23.682], [9.256, 3.857, 21.197], [7.467, 6.958, 20.928], [0.296, 2.645, 22.054], [2.397, 0.556, 19.025], [6.334, 8.182, 22.778], [7.183, 6.021, 23.474], [4.121, 4.354, 21.451], [6.649, 4.419, 21.57], [5.07, 5.042, 17.347], [9.048, 9.555, 23.087], [1.46, 8.391, 22.324], [1.722, 6.368, 18.236], [10.001, 2.464, 17.969], [3.728, 0.93, 16.154], [8.845, 3.784, 19.201], [8.31, 7.655, 22.648], [7.92, 1.944, 19.134], [9.457, 2.704, 23.606], [5.933, 9.437, 20.186], [1.784, 2.78, 23.659], [1.885, 6.205, 23.538], [1.438, 0.788, 22.118], [6.058, 7.938, 18.144], [7.712, 8.192, 19.405], [1.885, 4.86, 16.564], [5.19, 6.246, 19.947], [0.046, 9.884, 21.525], [4.188, 7.824, 21.575], [2.382, 1.955, 17.35], [6.837, 6.245, 17.208], [6.472, 0.091, 23.864], [7.124, 9.688, 15.85], [3.1, 9.524, 19.905], [1.557, 2.279, 19.904], [6.875, 7.752, 15.442], [4.343, 8.081, 19.427], [1.351, 3.38, 18.232], [8.579, 9.886, 19.873], [8.221, 4.347, 22.972], [0.509, 10.374, 19.472], [6.752, 0.972, 21.56], [3.384, 7.302, 17.899], [5.393, 10.414, 15.485], [6.982, 2.786, 23.455], [9.613, 6.08, 22.984], [4.138, 0.974, 21.611], [4.34, 6.062, 23.496], [9.372, 0.534, 18.41], [3.014, 1.17, 23.257], [5.427, 2.605, 19.813], [4.366, 2.732, 15.637], [2.641, 6.272, 13.116], [4.886, 7.244, 10.127], [2.184, 9.981, 17.126], [2.846, 4.591, 18.922], [6.843, 3.999, 12.106], [6.491, 6.255, 14.124], [4.559, 0.645, 18.119], [6.942, 2.807, 16.019], [0.171, 7.534, 11.312], [10.168, 5.918, 15.583], [4.212, 3.036, 12.382], [3.81, 4.604, 15.908], [5.689, 9.398, 12.957]]}, "structure_after_r2SCAN": {"cell_angstrom": [10.5, 10.5, 29.0], "elements": "O O O Si O O O Si Si Si O O O O Si O O O O O O O O O O Si Si O O O Si Si O Si O O Si O O O Si Si Si O Si O O Si O O O O O O O O Si O Si O O Si Si O Si O Si Si O Si O O O Hf O O Hf O O Hf O O O Hf O O Hf Hf Hf O O Hf Hf O O O Hf Hf O O O O O O O Hf O Hf Hf Hf O O O O O O O Hf O O Hf O O Hf O Hf O O O Hf Hf O Hf O O O O O O O O Hf Hf O O Tl Tl O O O Sc O Tl Tl Tl O Sc Tl", "tags": "10011101101011011000001010011010111000100000101001110010001011000011011122122111111212222111221121222212211112121222111122112111111121211222212111111111111111", "positions_angstrom": [[8.272, 1.981, 9.956], [8.244, 7.063, 5.136], [1.873, 1.411, 6.955], [10.491, 3.251, 12.129], [1.587, 3.459, 12.53], [5.581, 3.357, 10.054], [1.326, 9.439, 7.224], [8.048, 5.186, 11.388], [9.67, 2.65, 9.503], [7.905, 9.722, 8.431], [8.752, 0.23, 11.946], [9.821, 8.393, 6.414], [9.557, 4.574, 11.804], [8.689, 0.152, 14.566], [4.308, 3.884, 6.344], [2.742, 1.304, 11.304], [6.448, 1.487, 11.716], [9.495, 9.501, 8.761], [7.973, 9.884, 5.22], [5.726, 4.216, 5.621], [7.394, 2.097, 5.488], [3.8, 10.243, 7.449], [0.56, 0.251, 13.289], [7.485, 3.846, 7.537], [7.652, 5.526, 9.771], [7.238, 3.66, 5.924], [0.405, 1.994, 6.704], [0.176, 2.428, 10.733], [2.992, 3.76, 10.313], [1.698, 5.361, 7.691], [3.109, 10.242, 10.953], [2.68, 9.256, 8.072], [2.383, 6.428, 10.143], [2.052, 10.263, 13.678], [9.655, 2.371, 13.216], [7.784, 0.582, 7.55], [1.443, 4.853, 6.16], [3.001, 4.612, 5.65], [7.845, 6.553, 12.16], [8.394, 4.509, 5.146], [8.338, 4.94, 8.395], [3.43, 1.327, 7.344], [1.965, 6.646, 8.63], [0.536, 7.417, 8.687], [7.675, 0.79, 10.879], [4.382, 4.26, 7.948], [9.554, 4.209, 9.182], [0.031, 8.687, 7.816], [7.431, 8.528, 7.392], [2.294, 9.728, 9.604], [8.309, 10.749, 17.568], [3.149, 0.843, 14.152], [0.649, 3.451, 6.067], [0.347, 5.81, 5.357], [7.246, 10.05, 9.876], [4.195, 2.248, 6.257], [9.213, 5.822, 5.672], [9.158, 5.789, 7.299], [5.833, 3.009, 11.621], [9.852, 1.128, 5.824], [2.514, 9.462, 12.304], [1.744, 9.631, 16.466], [8.248, 0.815, 5.996], [3.086, 7.684, 8.011], [8.273, 8.459, 5.977], [10.147, 2.132, 8.1], [2.884, 2.867, 11.684], [4.174, 3.381, 9.281], [3.798, 1.894, 8.816], [9.52, 0.714, 13.336], [1.92, 9.159, 14.87], [4.61, 9.801, 10.778], [10.652, 1.524, 21.284], [6.728, 10.361, 21.985], [10.97, 10.61, 16.591], [5.455, 3.218, 23.182], [6.928, 6.682, 21.672], [11.435, 5.42, 18.454], [11.031, 8.324, 20.899], [5.59, 4.872, 19.117], [1.515, 8.236, 17.233], [3.156, 7.333, 19.837], [9.069, 7.789, 17.344], [4.348, 8.244, 22.928], [8.428, 5.234, 18.071], [2.56, 4.894, 21.489], [6.822, 3.148, 21.642], [9.282, 1.482, 22.82], [1.89, 6.891, 21.472], [7.932, 5.473, 15.303], [5.028, 5.872, 14.237], [7.076, 1.252, 18.968], [4.108, 4.897, 22.791], [4.909, 10.199, 23.377], [10.414, 4.293, 20.914], [8.618, 7.481, 20.575], [1.49, 3.092, 21.749], [3.406, 1.06, 18.704], [7.527, 8.63, 22.474], [8.376, 6.469, 23.169], [5.314, 4.802, 21.146], [7.842, 4.867, 21.265], [5.912, 5.15, 17.101], [10.242, 10.003, 22.782], [2.654, 8.839, 22.019], [2.691, 6.802, 17.993], [10.927, 2.92, 17.798], [4.455, 1.253, 15.723], [9.782, 4.217, 18.972], [9.503, 8.103, 22.343], [8.824, 2.375, 18.889], [10.651, 3.151, 23.302], [6.908, 9.881, 19.864], [2.977, 3.227, 23.354], [3.078, 6.653, 23.233], [2.632, 1.236, 21.814], [6.746, 8.578, 17.696], [8.507, 8.737, 19.039], [2.745, 5.297, 16.321], [6.364, 6.682, 19.466], [1.239, 10.332, 21.22], [5.382, 8.272, 21.27], [3.374, 2.532, 16.968], [7.407, 6.587, 16.956], [7.666, 0.538, 23.56], [7.508, 9.707, 15.979], [4.139, 10.065, 19.622], [2.582, 2.751, 19.599], [7.252, 7.908, 15.177], [5.122, 8.444, 19.159], [2.235, 3.842, 17.925], [9.69, 10.139, 19.666], [9.414, 4.795, 22.667], [1.547, 10.858, 19.192], [7.945, 1.42, 21.255], [4.334, 7.661, 17.482], [5.899, 10.461, 15.225], [8.176, 3.234, 23.15], [10.806, 6.528, 22.679], [5.332, 1.422, 21.306], [5.533, 6.51, 23.191], [10.276, 0.963, 18.264], [4.207, 1.618, 22.953], [6.428, 3.1, 19.514], [5.333, 2.886, 15.096], [2.785, 6.528, 13.856], [4.79, 7.184, 10.337], [3.097, 10.447, 16.894], [3.712, 5.009, 18.7], [6.958, 4.112, 12.049], [6.914, 6.391, 13.938], [5.479, 1.149, 17.74], [7.854, 3.08, 15.782], [0.501, 7.508, 11.483], [10.533, 6.516, 15.854], [4.377, 3.093, 12.365], [4.598, 4.616, 15.728], [5.676, 9.314, 12.946]]}, "run_times": ["melt and quench of 2 cells with the learned potential PET-MAD, 64 runs (158 atoms): 2,250 to 5,019 s each on 4 vCPUs (AMD EPYC, Intel Xeon).", "r²SCAN relaxation, 125 runs (158 atoms): 89 to 966 s each on 16 vCPUs (AMD EPYC, Intel Xeon).", "HSE06 single point, 4 runs (158 atoms): 521 to 695 s each on 16 vCPUs (AMD EPYC, Intel Xeon)."]}